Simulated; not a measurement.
{"fragment": "HfCp", "formula": "HfC5H5", "abbreviations": {"Cp": "cyclopentadienyl, C5H5"}, "face": "HfN(100)", "about": "Part of a network of reactions for the thermal atomic layer deposition of HfN on itself. The slab was cut from the crystal at rev-vdW-DF2's lattice (a = 4.529 Å), and is 6.9 Å thick, with its lowest 50% of atoms held and Hf and N outermost. In rev-vdW-DF2 it had the lowest surface energy of 6 endings with the film's own formula, of 6 low-index faces that aren't polar, each in its smallest cell. In rev-vdW-DF2's tests of this slab with Cl, CO and an adatom, a finer k-mesh than the energies' moved an energy of adsorption by up to 0.02 eV (1.1%), a wider cell (where the site was the same) by 0.01 eV (0.6%), and more held layers by 0.07 eV (3.0%), where the percentages are of those energies' mean size. Its low work function can bring the program's warning of density in the vacuum, but 7.5 Å more vacuum moved the energies of NH₃, NH₂ and Br by at most 0.001 eV (0.1% of their binding). Vibrations are taken on a rigid slab, so by the reduced mass the stretch of a bond to one of its N, other than H's, can be a quarter or more too low.", "method": "Plane-wave PAW DFT. rev-vdW-DF2 made the structures and vibrations, from starts that learned potentials proposed, and r²SCAN+rVV10, optB88-vdW and RPBE are single points on those structures. optB88-vdW is close kin to rev-vdW-DF2, so their agreement shows little, and RPBE has no dispersion, so it binds large fragments too weakly. A star marks what is adsorbed. Each fragment is alone in its cell on a clean face, where a film that grows is crowded and rough. Energies are electronic, with no zero-point energy unless they say so. The slab is Hf40N40, with its lowest 40 atoms held, in a cell of 1.03 nm² by 25 Å, with a dipole correction. Its k-mesh is 2×2 shifted for structures and 3×3 for energies, which are extrapolated from a Gaussian smearing of 0.2 eV. Each energy had a search for lower electronic states. rev-vdW-DF2's also tested for a magnet, and the other methods have spin only where it found one. Free molecules and solids were relaxed in rev-vdW-DF2 too, in cells and meshes of their own, and each method has one cutoff for them and the slab. Atoms count as bonded within 1.22 times the sum of their covalent radii plus 0.1 Å, and hollows of different stacking aren't told apart. Wavenumbers are with the slab held still, so by the reduced mass the stretch of a bond to one of its atoms is too low, by up to about half where that atom is much the lighter.", "search": "The learned potential PET-MAD relaxed 112 starts, which were made by docking it at random sites. It then tried 96 changes to the lowest. Another learned potential relaxed 144 more starts. DFT relaxed 2 of the proposed structures.", "known_errors": ["Against 9 binding energies of H, O and small molecules on Ru, Rh and Ir, derived from measurements, the mean absolute error was 0.33 eV (29% of the mean size) in rev-vdW-DF2, 0.49 (43%) in r²SCAN+rVV10, 0.33 (29%) in optB88-vdW and 0.29 (25%) in RPBE. In rev-vdW-DF2, all of them were too strong. RPBE's error is mostly that of NH₃ and two alkanes, which it binds too weakly or not at all. In rev-vdW-DF2, 7 differences between them of over 0.2 eV (0.61 on average) were 25% off, and 100% had the right sign. So rev-vdW-DF2 missed our pass mark (0.2 eV and 25%, with differences under 50% off and 85% right in sign). Trends between faces are barely tested. No measured case had a halogen, a precursor or a large ligand, or was on Mo or a compound.", "In all 26 whole reactions that were checked against tabulated enthalpies (of metal halides, carbonyls and RuO₄), all four methods put the way from the gaseous precursor to the film too far uphill, by a mean 1.6 to 1.9 eV a molecule (47% to 57% of the mean size). Their spread doesn't show this error, and how it's shared among the steps is unknown.", "A random 75 early fragments were searched again, about three times as hard and from another seed. In rev-vdW-DF2 that found a state over 0.1 eV lower (3% of a mean formation energy) in 6 of them, by at most 0.8 eV. The larger ones among them had had about 50 to 65 starts on PET-MAD, where later ones have 112."], "formation_energy_eV": {"reaction": "Hf(solid) + 5 CH4(g) → Hf(Cp)* + 7.5 H2(g)", "rev-vdW-DF2": 5.23, "r²SCAN+rVV10": 5.63, "optB88-vdW": 5.06, "RPBE": 6.31, "range": "1.25 eV, 22% of their mean size (0.57 eV without RPBE)", "signs": "agree"}, "in_rev-vdW-DF2": {"bonded": "Hf to 4 Hf and 1 N", "bonds_to_the_slab_Å": {"Hf1–N(s)": [2.12], "Hf1–Hf(s)": [3.14, 3.14, 3.14, 3.14]}, "own_bonds_Å": {"Hf1–C2": 2.49, "Hf1–C4": 2.51, "C2–C4": 1.42, "Hf1–C6": 2.54, "C4–C6": 1.42, "Hf1–C8": 2.54, "C6–C8": 1.42, "Hf1–C10": 2.51, "C2–C10": 1.42, "C8–C10": 1.42}, "bader_charge_e": 0.23, "bader_charges_e": {"Hf1": 0.88, "C2": -0.17, "C4": -0.17, "C6": -0.15, "C8": -0.15, "C10": -0.17}, "work_function_eV": {"clean": 2.87, "with_it": 3.46}, "d_band_centre_of_the_bonded_atoms_when_clean_eV": 1.44, "moment_of_the_cell_μB": 1.32, "largest_move_of_a_slab_atom_Å": 0.1, "wavenumbers_cm-1": "36 39 44 88 88 126 267 270 270 591 593 748 752 766 822 830 840 856 999 1000 1050 1052 1116 1244 1346 1358 1420 1421 3124 3128 3141 3142 3153", "poses_and_their_eV_above_it_on_the_structures_mesh": [["Hf to 4 Hf and 1 N", 0.0], ["Hf to 4 Hf and 1 N; C to 1 Hf", 0.1]], "structure_Å": "Hf1 0.00 0.00 2.06; C2 0.53 1.09 4.24; H3 1.01 2.07 4.25; C4 -0.87 0.85 4.26; H5 -1.65 1.60 4.26; C6 -1.07 -0.56 4.30; H7 -2.03 -1.07 4.31; C8 0.20 -1.18 4.30; H9 0.38 -2.26 4.32; C10 1.19 -0.17 4.27; H11 2.27 -0.33 4.28; Hf(s) 2.07 -1.04 -0.06; Hf(s) -1.04 -2.07 -0.06; Hf(s) 1.04 2.07 -0.06; Hf(s) -2.07 1.04 -0.06; N(s) 0.00 0.00 -0.05"}, "run_times": ["a search for a fragment's poses with the learned potential PET-MAD (91 atoms): 523 s on 16 vCPUs (AMD EPYC).", "relaxations with a learned potential, and not DFT (91 atoms): 18 s on one shared H100.", "rev-vdW-DF2 relaxation of a slab, 3 runs (80 to 91 atoms): 41 to 1,111 s each on 16 vCPUs (AMD EPYC).", "rev-vdW-DF2 single point on a slab, with a search for lower electronic states, 3 runs (80 to 91 atoms): 50 to 806 s each on 16 vCPUs (AMD EPYC, Intel Xeon).", "r²SCAN+rVV10 single point on a slab, with a search for lower electronic states, 2 runs (80 to 91 atoms): 185 to 1,762 s each on 16 vCPUs (AMD EPYC, Intel Xeon).", "optB88-vdW single point on a slab, with a search for lower electronic states, 2 runs (80 to 91 atoms): 68 to 1,249 s each on 16 vCPUs (AMD EPYC, Intel Xeon).", "RPBE single point on a slab, with a search for lower electronic states, 2 runs (80 to 91 atoms): 60 to 329 s each on 16 vCPUs (AMD EPYC).", "rev-vdW-DF2 force constants of an adsorbate by finite differences in the DFT code, 2 runs (91 atoms): 1,942 to 2,394 s each on 16 vCPUs (Intel Xeon)."]}